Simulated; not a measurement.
{"formula": "Cu2CdSiTeSe3", "space_group": "Cm", "property": "point defect", "of": {"defect": "Al on Si's site"}, "method": {"name": "r²SCAN supercell at one k-point, searched from several starting structures in PBEsol, corrected for its size, and set against HSE06's band edges", "program": "VASP 6.6.1, with our DFT code for the band edges and the permittivity, and pydefect 0.10.1 for the correction", "known_error": "Twenty-four acceptors' levels were 0.26 eV from measured ones on average, and mostly too deep; formation energies were 0.5 eV off for Schottky and Frenkel pairs, nearly all in halides, and a like calculation of neutral oxygen vacancies was 0.8 eV off."}, "notes": ["Charges from +1 to −1 were calculated, in a supercell of 48 atoms whose images lie 10.7 Å apart. There, at one mean-value k-point, away from Γ, VASP relaxed eight defect structures with PBEsol, and then, with r²SCAN, the best at each charge that the defect held. A relaxation stops, often at its first step in the second functional, once it is predicted to gain under 4 meV more in the first or 8 meV in the second, and that gain is counted. One that runs out of steps may have up to 50 meV left. The size correction (after Kumagai and Oba) uses a static permittivity of 11.2 to 12.0 by axis.", "The remaining notes are on the crystal's structure and ground state.", "r²SCAN puts Cu's and Ag's filled d levels too high, so such a compound's gap is typically 0.6 to 1.1 eV too narrow, and can close."], "caution": "Some of these results are doubtful; see the notes after them.", "structure": {"cell": {"a": 8.287, "b": 8.237, "c": 6.878, "beta": 126.03}, "sites": [["Cu", "4b", 0, 0.2373, 0], ["Cd", "2a", 0.4943, 0, 0.4776], ["Si", "2a", 0.9767, 0, 0.4798], ["Te", "2a", 0.3524, 0, 0.7599], ["Se", "2a", 0.8913, 0, 0.7448], ["Se", "4b", 0.3576, 0.2779, 0.2237]], "relaxed_in": "r²SCAN", "starting_structure": "a calculated one from the Open Quantum Materials Database"}, "values": {"host_band_gap_eV": 1.37, "stable_charges": [0, -1], "transition_levels": [{"charges": "0/-1", "above_valence_band_eV": 0.11, "below_conduction_band_eV": 1.27, "kind": "probably a shallow acceptor"}], "formation_energy_with_fermi_level_at_valence_band_top_eV": {"0": 0.86, "-1": 0.97}, "formation_energy_with_fermi_level_in_mid_gap_eV": 0.29, "growth_for_these_energies": {"favours_the_defect": "most", "chemical_potentials_from_elements_at_0_K_eV": {"Al": -1.75, "Si": -0.33}, "in_equilibrium_with": ["the phases into which the crystal would decompose, in its place", "solid Cu₄Si from our own calculations", "solid Cu₃SiSe₄ from OQMD", "solid SiSe₂ (structure by analogy)", "solid CuAlSe₂ from the Materials Project"]}, "unpaired_electrons": {"0": 1, "-1": 0}}, "ground_state": {"method": "r²SCAN", "program": "our DFT code", "energy_above_hull_meV_per_atom": 21, "magnetic_order": "none"}, "notes_on_the_results": {"notes": ["Aligned by the mean electrostatic potential, HSE06's valence-band top lies 0.56 eV below r²SCAN's, and its conduction-band bottom 0.12 eV above r²SCAN's, whose gap is 0.69 eV with the supercell's settings. These values leave out spin–orbit coupling, which narrows the ground state's gap by 0.06 eV. Unless it is said below, a deep level stays put while those edges move, so its depth changes by that edge's shift.", "At a charge of 0 the hole has a wide orbital made of the band's own states, so that hole's energy is counted from the valence-band top, and moves with it from r²SCAN to HSE06.", "At a charge of −1, it has 3 Se at 2.38 Å and 1 Te at 2.59 Å, where Si had 3 Se at 2.32 Å and 1 Te at 2.52 Å. At a charge of 0, with one unpaired electron, it has 3 Se at 2.39 Å and 1 Te at 2.59 Å, where Si had 3 Se at 2.32 Å and 1 Te at 2.52 Å.", "These energies put the crystal 21 meV per atom above its competing phases of other formulas, which is within the functional's error, so it is taken as level with them, which narrows the chemical potentials' range or fixes them.", "With the Fermi level less than 0.40 eV below the conduction-band bottom its energy is below zero, so it would form until it had pushed the Fermi level back.", "The level (0/−1) is probably shallow, since nearly all of its depth is the correction for the cell's size. Only the nearest neighbours are listed, so longer bonds may be left out."]}, "run_times": {"this_property": ["Our DFT code, r²SCAN single point (8 atoms, 60 k-points): 6 s on 4 vCPUs (AMD EPYC 9R45).", "Our DFT code, HSE06 single point with band energies (8 atoms, 75 k-points, bands at 3 k-points): 87 s on 16 vCPUs (Intel Xeon 6975P-C).", "Our DFT code, r²SCAN single point with band energies (8 atoms, 5×5×5 k-mesh, bands at 4 k-points): 13 s on 4 vCPUs (Intel Xeon 6975P-C).", "Our DFT code, r²SCAN DFPT Γ-point phonons, permittivity and Born charges with their ground state (8 atoms, 200 k-points, further k-points of its own for the field's response): 3.0 min on 16 vCPUs (AMD EPYC).", "pydefect, finite-size charge corrections, 7 runs: 2 to 4 s each on 4 vCPUs (Intel Xeon), summing to 17 s.", "Its runs, timed or not, include those on the perfect crystal, and any on an element, but not those behind its hull of competing phases."]}}